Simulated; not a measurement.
{"series": "Wet etching of Si(CH₃)(OH)₂–OSiH₃, with 3 further water molecules", "what_changes": "the etchant", "about": "These values are gathered from the members' own records, and the series may have further members that aren't given here. A pair of members is compared in the methods that have both. The methods disagree on it if two put it in opposite orders, each by more than any stated margin, and it's otherwise too close to tell if one is within that margin. Signs are counted likewise. A percentage is null where the mean size is within the margin. Agreement between methods doesn't show that they're right.", "quantities": [{"quantity": "the free-energy barrier at 25 °C, in kJ/mol, as the largest rise from the separate reactants, their complex or an intermediate", "methods_and_checks": ["Each cluster is a free molecule, whose name gives the bond that breaks after a dash, or as atoms 1 and 2 of its SMILES, and one step's rate isn't a film's etch rate. The functionals' values are def2-TZVPD single points by PySCF 2.15.1, in SMD water unless another continuum is named, on B3LYP-D4's structures, which a learned potential proposed, and with B3LYP-D4's vibrations. Any CCSD(T) is Psi4 1.11's DLPNO, with MP2's correction to the basis limit and ωB97M-V's solvation. The separate reactants are the cluster alone, and the etchant with its waters, each at 1 mol/L but for water, which is pure. Every method's barrier is along the path whose top is the lowest found by ωB97M-V, though it may start from a minimum beside that path, and every method's highest free energy is on that same path, which needn't be the lowest by the other methods. These calculations missed their check against measurements. ωB97M-V's barriers are 13 kJ/mol (17%) off on average for molecules in water, and order 49 of 53 clearly different pairs rightly, but its differences are about as far off as the measured ones are large. Against films' etch rates it's 27 kJ/mol (30%) off for Si, Ge and their compounds, and 44 (54%) too low for metals' oxides. It orders only 24 of 35 clear pairs of films rightly, and wrongly makes nitride faster than silica in dilute HF, and Ge slower than Si in H₂O₂.", {"for": ["OH⁻", "H₃O⁺ (hydrolysis)", "water, helped by HF", "water, helped by F⁻", "water, helped by H₃PO₄", "water, helped by H₂PO₄⁻", "water, helped by H₂SO₄", "water, helped by NH₃", "water, helped by NH₄⁺", "water, helped by ethylenediamine", "OH⁻ with N(CH₃)₄⁺", "water, helped by acetic acid"], "about": "Water's own path also runs in such a bath, so a barrier above water's doesn't mean that this etchant slows the step."}, {"for": ["H₃O⁺ (hydrolysis)"], "about": "H₃O⁺ has to stay beside the bond, and one of its own few waters attacks, so its barrier is probably higher than in a bath. "}, {"for": ["two HF", "F⁻ with NH₄⁺", "HF₂⁻ with NH₄⁺", "HF with HCl", "HF with acetic acid", "HF with H₃PO₄", "H₃PO₄ with H₃O⁺", "H₂SO₄", "water, helped by H₂SO₄", "HCl", "OH⁻ with N(CH₃)₄⁺"], "about": "The etchant's parts start together, and the cost of bringing them together from a dilute bath is left out."}], "members": [{"member": "water", "note": "Associative.", "ωB97M-V": 108.6, "PBE0-D3(BJ)": 102.9, "r²SCAN-D4": 94.2, "LC-ωPBE-D3(BJ)": 108.7, "CCSD(T)": 117.7, "ωB97M-V in C-PCM": 113.4}, {"member": "OH⁻", "note": "Associative.", "ωB97M-V": 62.5, "PBE0-D3(BJ)": 69.9, "r²SCAN-D4": 63.1, "LC-ωPBE-D3(BJ)": 69.0, "CCSD(T)": 66.7, "ωB97M-V in C-PCM": 57.1}, {"member": "H₃O⁺ (hydrolysis)", "note": "Associative.", "PBE0-D3(BJ)": 87.5, "r²SCAN-D4": 85.2, "LC-ωPBE-D3(BJ)": 88.7, "CCSD(T)": 94.6, "ωB97M-V in C-PCM": 86.9}, {"member": "HF", "note": "Associative.", "ωB97M-V": 71.5, "PBE0-D3(BJ)": 73.4, "r²SCAN-D4": 64.2, "LC-ωPBE-D3(BJ)": 76.1, "CCSD(T)": 80.8, "ωB97M-V in C-PCM": 76.5}, {"member": "F⁻", "note": "Associative.", "ωB97M-V": 64.0, "PBE0-D3(BJ)": 66.6, "r²SCAN-D4": 56.5, "LC-ωPBE-D3(BJ)": 74.8, "CCSD(T)": 67.0, "ωB97M-V in C-PCM": 60.1}, {"member": "HF₂⁻", "note": "Associative.", "ωB97M-V": 67.6, "PBE0-D3(BJ)": 68.6, "r²SCAN-D4": 55.1, "LC-ωPBE-D3(BJ)": 74.9, "CCSD(T)": 79.6, "ωB97M-V in C-PCM": 64.0}, {"member": "two HF", "note": "Associative. Its zero leaves out the coming together of HF and HF from a dilute bath, whose free energy is +4 kJ/mol by ωB97M-V at 1 mol/L, from three waters round each.", "ωB97M-V": 68.1, "PBE0-D3(BJ)": 72.2, "r²SCAN-D4": 66.6, "LC-ωPBE-D3(BJ)": 70.8}, {"member": "H₂F₃⁻", "note": "Associative.", "ωB97M-V": 51.7, "PBE0-D3(BJ)": 60.1, "r²SCAN-D4": 51.6, "LC-ωPBE-D3(BJ)": 61.2, "ωB97M-V in C-PCM": 55.8}, {"member": "F⁻ with NH₄⁺", "note": "Associative. Its zero leaves out the coming together of F⁻ and NH₄⁺ from a dilute bath, whose free energy is −6 kJ/mol by ωB97M-V at 1 mol/L, from three waters round each.", "ωB97M-V": 76.4, "PBE0-D3(BJ)": 75.0, "r²SCAN-D4": 69.0, "LC-ωPBE-D3(BJ)": 84.8, "ωB97M-V in C-PCM": 70.5}, {"member": "HF₂⁻ with NH₄⁺", "note": "Associative. Its zero leaves out the coming together of HF₂⁻ and NH₄⁺ from a dilute bath, whose free energy is +11 kJ/mol by ωB97M-V at 1 mol/L, from three waters round each.", "ωB97M-V": 73.3, "PBE0-D3(BJ)": 70.1, "r²SCAN-D4": 60.7, "LC-ωPBE-D3(BJ)": 75.5, "ωB97M-V in C-PCM": 79.8}, {"member": "HF with HCl", "note": "Associative. Its zero leaves out the coming together of Cl⁻, H₃O⁺ and HF from a dilute bath, whose free energy is +45 kJ/mol by ωB97M-V at 1 mol/L, from three waters round each.", "ωB97M-V": 57.8, "PBE0-D3(BJ)": 64.7, "r²SCAN-D4": 59.4, "LC-ωPBE-D3(BJ)": 63.7, "ωB97M-V in C-PCM": 59.8}, {"member": "HF with acetic acid", "note": "Associative. Its zero leaves out the coming together of C₂H₄O₂ and HF from a dilute bath, whose free energy is +5 kJ/mol by ωB97M-V at 1 mol/L, from three waters round each.", "ωB97M-V": 59.0, "PBE0-D3(BJ)": 59.0, "r²SCAN-D4": 50.1, "LC-ωPBE-D3(BJ)": 61.4, "ωB97M-V in C-PCM": 67.1}, {"member": "HF with H₃PO₄", "note": "Associative. Its zero leaves out the coming together of HF and H₃PO₄ from a dilute bath, whose free energy is +3 kJ/mol by ωB97M-V at 1 mol/L, from three waters round each.", "ωB97M-V": 70.8, "PBE0-D3(BJ)": 65.6, "r²SCAN-D4": 56.9, "LC-ωPBE-D3(BJ)": 69.1, "ωB97M-V in C-PCM": 84.3}, {"member": "water, helped by HF", "note": "Direct.", "ωB97M-V": 96.3, "PBE0-D3(BJ)": 92.9, "r²SCAN-D4": 83.0, "LC-ωPBE-D3(BJ)": 94.3, "ωB97M-V in C-PCM": 103.5}, {"member": "water, helped by F⁻", "note": "Associative.", "ωB97M-V": 103.3, "PBE0-D3(BJ)": 103.4, "r²SCAN-D4": 93.7, "LC-ωPBE-D3(BJ)": 110.1, "ωB97M-V in C-PCM": 96.0}, {"member": "H₃PO₄", "note": "Associative. Its record lists a doubt.", "ωB97M-V": 85.2, "PBE0-D3(BJ)": 82.2, "r²SCAN-D4": 75.2, "LC-ωPBE-D3(BJ)": 83.1, "CCSD(T)": 96.3, "ωB97M-V in C-PCM": 86.9}, {"member": "H₂PO₄⁻", "note": "Associative.", "ωB97M-V": 72.9, "PBE0-D3(BJ)": 71.5, "r²SCAN-D4": 68.8, "LC-ωPBE-D3(BJ)": 68.5, "ωB97M-V in C-PCM": 66.1}, {"member": "H₃PO₄ with H₃O⁺", "note": "Associative. Its zero leaves out the coming together of H₃PO₄ and H₃O⁺ from a dilute bath, whose free energy is +10 kJ/mol by ωB97M-V at 1 mol/L, from three waters round each.", "ωB97M-V": 89.1, "PBE0-D3(BJ)": 82.8, "r²SCAN-D4": 80.2, "LC-ωPBE-D3(BJ)": 90.2, "ωB97M-V in C-PCM": 105.6}, {"member": "water, helped by H₃PO₄", "note": "Associative. Its record lists a doubt.", "ωB97M-V": 94.3, "PBE0-D3(BJ)": 92.6, "r²SCAN-D4": 88.9, "LC-ωPBE-D3(BJ)": 91.1}, {"member": "water, helped by H₂PO₄⁻", "note": "Associative.", "ωB97M-V": 81.7, "PBE0-D3(BJ)": 78.4, "r²SCAN-D4": 76.0, "LC-ωPBE-D3(BJ)": 78.5, "ωB97M-V in C-PCM": 76.9}, {"member": "H₂SO₄", "note": "Associative. Its zero leaves out the coming together of HSO₄⁻ and H₃O⁺ from a dilute bath, whose free energy is +21 kJ/mol by ωB97M-V at 1 mol/L, from three waters round each.", "ωB97M-V": 81.3, "PBE0-D3(BJ)": 81.4, "r²SCAN-D4": 78.3, "LC-ωPBE-D3(BJ)": 80.3, "ωB97M-V in C-PCM": 70.6}, {"member": "water, helped by H₂SO₄", "note": "Associative. Its zero leaves out the coming together of HSO₄⁻ and H₃O⁺ from a dilute bath, whose free energy is +13 kJ/mol by ωB97M-V at 1 mol/L, from three waters round each.", "ωB97M-V": 76.3, "PBE0-D3(BJ)": 81.4, "r²SCAN-D4": 74.3, "LC-ωPBE-D3(BJ)": 79.4, "ωB97M-V in C-PCM": 73.2}, {"member": "HCl", "note": "Associative. Its zero leaves out the coming together of Cl⁻ and H₃O⁺ from a dilute bath, whose free energy is +22 kJ/mol by ωB97M-V at 1 mol/L, from three waters round each.", "ωB97M-V": 83.5, "PBE0-D3(BJ)": 87.9, "r²SCAN-D4": 91.9, "LC-ωPBE-D3(BJ)": 84.2, "CCSD(T)": 87.2, "ωB97M-V in C-PCM": 81.4}, {"member": "NH₃", "note": "Associative.", "ωB97M-V": 112.1, "PBE0-D3(BJ)": 106.2, "r²SCAN-D4": 100.4, "LC-ωPBE-D3(BJ)": 112.4, "CCSD(T)": 119.7, "ωB97M-V in C-PCM": 116.9}, {"member": "water, helped by NH₃", "note": "Associative.", "ωB97M-V": 69.8, "PBE0-D3(BJ)": 67.1, "r²SCAN-D4": 62.7, "LC-ωPBE-D3(BJ)": 70.5, "ωB97M-V in C-PCM": 73.0}, {"member": "water, helped by NH₄⁺", "note": "Associative.", "ωB97M-V": 122.1, "PBE0-D3(BJ)": 109.1, "r²SCAN-D4": 96.4, "LC-ωPBE-D3(BJ)": 119.8, "ωB97M-V in C-PCM": 128.9}, {"member": "water, helped by ethylenediamine", "note": "Associative.", "ωB97M-V": 61.2, "PBE0-D3(BJ)": 65.8, "r²SCAN-D4": 61.7, "LC-ωPBE-D3(BJ)": 62.2, "ωB97M-V in C-PCM": 61.2}, {"member": "OH⁻ with N(CH₃)₄⁺", "note": "Associative. Its zero leaves out the coming together of C₄H₁₂N⁺ and OH⁻ from a dilute bath, whose free energy is +6 kJ/mol by ωB97M-V at 1 mol/L, from three waters round each.", "ωB97M-V": 61.2, "PBE0-D3(BJ)": 65.8, "r²SCAN-D4": 62.6, "LC-ωPBE-D3(BJ)": 66.4, "ωB97M-V in C-PCM": 59.2}, {"member": "NH₂O⁻", "note": "Associative.", "ωB97M-V": 56.0, "PBE0-D3(BJ)": 65.4, "r²SCAN-D4": 60.9, "LC-ωPBE-D3(BJ)": 63.4, "ωB97M-V in C-PCM": 58.0}, {"member": "NH₂OH, by its O", "note": "Associative.", "ωB97M-V": 98.9, "PBE0-D3(BJ)": 95.3, "r²SCAN-D4": 86.1, "LC-ωPBE-D3(BJ)": 100.3}, {"member": "HO₂⁻, keeping its O–O bond", "note": "Associative.", "ωB97M-V": 64.0, "PBE0-D3(BJ)": 67.7, "r²SCAN-D4": 62.3, "LC-ωPBE-D3(BJ)": 72.3, "ωB97M-V in C-PCM": 60.9}, {"member": "H₂O₂, keeping its O–O bond", "note": "Associative.", "ωB97M-V": 101.7, "PBE0-D3(BJ)": 96.4, "r²SCAN-D4": 84.6, "LC-ωPBE-D3(BJ)": 104.0, "ωB97M-V in C-PCM": 101.1}, {"member": "acetic acid", "note": "Associative.", "ωB97M-V": 82.0, "PBE0-D3(BJ)": 85.1, "r²SCAN-D4": 82.3, "LC-ωPBE-D3(BJ)": 86.0, "ωB97M-V in C-PCM": 84.7}, {"member": "water, helped by acetic acid", "note": "Associative.", "ωB97M-V": 100.9, "PBE0-D3(BJ)": 92.9, "r²SCAN-D4": 84.1, "LC-ωPBE-D3(BJ)": 98.7, "ωB97M-V in C-PCM": 98.9}]}, {"quantity": "the path's highest free energy above the separate reactants at 25 °C, in kJ/mol", "methods_and_checks": ["Each cluster is a free molecule, whose name gives the bond that breaks after a dash, or as atoms 1 and 2 of its SMILES, and one step's rate isn't a film's etch rate. The functionals' values are def2-TZVPD single points by PySCF 2.15.1, in SMD water unless another continuum is named, on B3LYP-D4's structures, which a learned potential proposed, and with B3LYP-D4's vibrations. Any CCSD(T) is Psi4 1.11's DLPNO, with MP2's correction to the basis limit and ωB97M-V's solvation. The separate reactants are the cluster alone, and the etchant with its waters, each at 1 mol/L but for water, which is pure. Every method's barrier is along the path whose top is the lowest found by ωB97M-V, though it may start from a minimum beside that path, and every method's highest free energy is on that same path, which needn't be the lowest by the other methods. These calculations missed their check against measurements. ωB97M-V's barriers are 13 kJ/mol (17%) off on average for molecules in water, and order 49 of 53 clearly different pairs rightly, but its differences are about as far off as the measured ones are large. Against films' etch rates it's 27 kJ/mol (30%) off for Si, Ge and their compounds, and 44 (54%) too low for metals' oxides. It orders only 24 of 35 clear pairs of films rightly, and wrongly makes nitride faster than silica in dilute HF, and Ge slower than Si in H₂O₂.", {"for": ["OH⁻", "H₃O⁺ (hydrolysis)", "water, helped by HF", "water, helped by F⁻", "water, helped by H₃PO₄", "water, helped by H₂PO₄⁻", "water, helped by H₂SO₄", "water, helped by NH₃", "water, helped by NH₄⁺", "water, helped by ethylenediamine", "OH⁻ with N(CH₃)₄⁺", "water, helped by acetic acid"], "about": "Water's own path also runs in such a bath, so a barrier above water's doesn't mean that this etchant slows the step."}, {"for": ["H₃O⁺ (hydrolysis)"], "about": "H₃O⁺ has to stay beside the bond, and one of its own few waters attacks, so its barrier is probably higher than in a bath. "}, {"for": ["two HF", "F⁻ with NH₄⁺", "HF₂⁻ with NH₄⁺", "HF with HCl", "HF with acetic acid", "HF with H₃PO₄", "H₃PO₄ with H₃O⁺", "H₂SO₄", "water, helped by H₂SO₄", "HCl", "OH⁻ with N(CH₃)₄⁺"], "about": "The etchant's parts start together, and the cost of bringing them together from a dilute bath is left out."}], "members": [{"member": "water", "ωB97M-V": 108.6, "PBE0-D3(BJ)": 102.9, "r²SCAN-D4": 94.2, "LC-ωPBE-D3(BJ)": 108.7, "CCSD(T)": 117.7, "ωB97M-V in C-PCM": 113.4}, {"member": "OH⁻", "ωB97M-V": 49.0, "PBE0-D3(BJ)": 54.3, "r²SCAN-D4": 45.8, "LC-ωPBE-D3(BJ)": 57.7, "CCSD(T)": 52.9, "ωB97M-V in C-PCM": 43.3}, {"member": "H₃O⁺ (hydrolysis)", "PBE0-D3(BJ)": 87.5, "r²SCAN-D4": 85.2, "LC-ωPBE-D3(BJ)": 88.7, "CCSD(T)": 94.6, "ωB97M-V in C-PCM": 86.9}, {"member": "HF", "ωB97M-V": 71.5, "PBE0-D3(BJ)": 73.4, "r²SCAN-D4": 64.2, "LC-ωPBE-D3(BJ)": 76.1, "CCSD(T)": 80.8, "ωB97M-V in C-PCM": 76.5}, {"member": "F⁻", "ωB97M-V": 64.0, "PBE0-D3(BJ)": 66.6, "r²SCAN-D4": 56.5, "LC-ωPBE-D3(BJ)": 74.8, "CCSD(T)": 67.0, "ωB97M-V in C-PCM": 60.1}, {"member": "HF₂⁻", "ωB97M-V": 67.6, "PBE0-D3(BJ)": 68.6, "r²SCAN-D4": 55.1, "LC-ωPBE-D3(BJ)": 74.9, "CCSD(T)": 79.6, "ωB97M-V in C-PCM": 64.0}, {"member": "two HF", "ωB97M-V": 68.1, "PBE0-D3(BJ)": 72.2, "r²SCAN-D4": 66.6, "LC-ωPBE-D3(BJ)": 70.8}, {"member": "H₂F₃⁻", "ωB97M-V": 51.7, "PBE0-D3(BJ)": 60.1, "r²SCAN-D4": 50.6, "LC-ωPBE-D3(BJ)": 61.2, "ωB97M-V in C-PCM": 55.8}, {"member": "F⁻ with NH₄⁺", "ωB97M-V": 76.4, "PBE0-D3(BJ)": 75.0, "r²SCAN-D4": 69.0, "LC-ωPBE-D3(BJ)": 84.8, "ωB97M-V in C-PCM": 70.5}, {"member": "HF₂⁻ with NH₄⁺", "ωB97M-V": 73.3, "PBE0-D3(BJ)": 70.1, "r²SCAN-D4": 60.7, "LC-ωPBE-D3(BJ)": 75.5, "ωB97M-V in C-PCM": 79.8}, {"member": "HF with HCl", "ωB97M-V": 57.8, "PBE0-D3(BJ)": 64.7, "r²SCAN-D4": 59.4, "LC-ωPBE-D3(BJ)": 63.7, "ωB97M-V in C-PCM": 59.8}, {"member": "HF with acetic acid", "ωB97M-V": 59.0, "PBE0-D3(BJ)": 59.0, "r²SCAN-D4": 50.1, "LC-ωPBE-D3(BJ)": 61.4, "ωB97M-V in C-PCM": 67.1}, {"member": "HF with H₃PO₄", "ωB97M-V": 70.8, "PBE0-D3(BJ)": 65.6, "r²SCAN-D4": 56.9, "LC-ωPBE-D3(BJ)": 69.1, "ωB97M-V in C-PCM": 84.3}, {"member": "water, helped by HF", "ωB97M-V": 96.3, "PBE0-D3(BJ)": 92.9, "r²SCAN-D4": 83.0, "LC-ωPBE-D3(BJ)": 94.3, "ωB97M-V in C-PCM": 103.5}, {"member": "water, helped by F⁻", "ωB97M-V": 103.3, "PBE0-D3(BJ)": 103.4, "r²SCAN-D4": 93.7, "LC-ωPBE-D3(BJ)": 110.1, "ωB97M-V in C-PCM": 96.0}, {"member": "H₃PO₄", "ωB97M-V": 85.2, "PBE0-D3(BJ)": 82.2, "r²SCAN-D4": 75.2, "LC-ωPBE-D3(BJ)": 83.1, "CCSD(T)": 96.3, "ωB97M-V in C-PCM": 86.9}, {"member": "H₂PO₄⁻", "ωB97M-V": 72.9, "PBE0-D3(BJ)": 69.2, "r²SCAN-D4": 65.8, "LC-ωPBE-D3(BJ)": 68.5, "ωB97M-V in C-PCM": 66.1}, {"member": "H₃PO₄ with H₃O⁺", "ωB97M-V": 89.1, "PBE0-D3(BJ)": 82.8, "r²SCAN-D4": 80.2, "LC-ωPBE-D3(BJ)": 90.2, "ωB97M-V in C-PCM": 105.6}, {"member": "water, helped by H₃PO₄", "ωB97M-V": 94.3, "PBE0-D3(BJ)": 92.6, "r²SCAN-D4": 88.9, "LC-ωPBE-D3(BJ)": 91.1}, {"member": "water, helped by H₂PO₄⁻", "ωB97M-V": 81.7, "PBE0-D3(BJ)": 78.4, "r²SCAN-D4": 76.0, "LC-ωPBE-D3(BJ)": 78.5, "ωB97M-V in C-PCM": 76.9}, {"member": "H₂SO₄", "ωB97M-V": 81.3, "PBE0-D3(BJ)": 81.4, "r²SCAN-D4": 78.3, "LC-ωPBE-D3(BJ)": 80.3, "ωB97M-V in C-PCM": 70.6}, {"member": "water, helped by H₂SO₄", "ωB97M-V": 76.3, "PBE0-D3(BJ)": 81.4, "r²SCAN-D4": 74.3, "LC-ωPBE-D3(BJ)": 79.4, "ωB97M-V in C-PCM": 73.2}, {"member": "HCl", "ωB97M-V": 83.5, "PBE0-D3(BJ)": 87.9, "r²SCAN-D4": 91.9, "LC-ωPBE-D3(BJ)": 84.2, "CCSD(T)": 87.2, "ωB97M-V in C-PCM": 81.4}, {"member": "NH₃", "ωB97M-V": 112.1, "PBE0-D3(BJ)": 106.2, "r²SCAN-D4": 100.4, "LC-ωPBE-D3(BJ)": 112.4, "CCSD(T)": 119.7, "ωB97M-V in C-PCM": 116.9}, {"member": "water, helped by NH₃", "ωB97M-V": 69.8, "PBE0-D3(BJ)": 67.1, "r²SCAN-D4": 62.7, "LC-ωPBE-D3(BJ)": 70.5, "ωB97M-V in C-PCM": 73.0}, {"member": "water, helped by NH₄⁺", "ωB97M-V": 122.1, "PBE0-D3(BJ)": 109.1, "r²SCAN-D4": 96.4, "LC-ωPBE-D3(BJ)": 119.8, "ωB97M-V in C-PCM": 128.9}, {"member": "water, helped by ethylenediamine", "ωB97M-V": 61.2, "PBE0-D3(BJ)": 60.6, "r²SCAN-D4": 55.7, "LC-ωPBE-D3(BJ)": 62.2, "ωB97M-V in C-PCM": 61.2}, {"member": "OH⁻ with N(CH₃)₄⁺", "ωB97M-V": 42.3, "PBE0-D3(BJ)": 46.5, "r²SCAN-D4": 41.1, "LC-ωPBE-D3(BJ)": 50.0}, {"member": "NH₂O⁻", "ωB97M-V": 39.0, "PBE0-D3(BJ)": 44.2, "r²SCAN-D4": 39.0, "LC-ωPBE-D3(BJ)": 48.2, "ωB97M-V in C-PCM": 37.3}, {"member": "NH₂OH, by its O", "ωB97M-V": 98.9, "PBE0-D3(BJ)": 95.3, "r²SCAN-D4": 86.1, "LC-ωPBE-D3(BJ)": 100.3}, {"member": "HO₂⁻, keeping its O–O bond", "ωB97M-V": 64.0, "PBE0-D3(BJ)": 67.0, "r²SCAN-D4": 58.6, "LC-ωPBE-D3(BJ)": 72.3, "ωB97M-V in C-PCM": 58.7}, {"member": "H₂O₂, keeping its O–O bond", "ωB97M-V": 101.7, "PBE0-D3(BJ)": 96.4, "r²SCAN-D4": 84.6, "LC-ωPBE-D3(BJ)": 104.0, "ωB97M-V in C-PCM": 101.1}, {"member": "acetic acid", "ωB97M-V": 82.0, "PBE0-D3(BJ)": 85.1, "r²SCAN-D4": 82.3, "LC-ωPBE-D3(BJ)": 86.0, "ωB97M-V in C-PCM": 84.7}, {"member": "water, helped by acetic acid", "ωB97M-V": 100.9, "PBE0-D3(BJ)": 92.9, "r²SCAN-D4": 84.1, "LC-ωPBE-D3(BJ)": 98.7, "ωB97M-V in C-PCM": 98.9}]}, {"quantity": "the free energy of the whole reaction with the neutral reagent, between separate molecules with no explicit water at 25 °C, in kJ/mol", "methods_and_checks": ["Each cluster is a free molecule, whose name gives the bond that breaks after a dash, or as atoms 1 and 2 of its SMILES, and one step's rate isn't a film's etch rate. The functionals' values are def2-TZVPD single points by PySCF 2.15.1, in SMD water unless another continuum is named, on B3LYP-D4's structures, which a learned potential proposed, and with B3LYP-D4's vibrations. Any CCSD(T) is Psi4 1.11's DLPNO, with MP2's correction to the basis limit and ωB97M-V's solvation. The separate reactants are the cluster alone, and the etchant with its waters, each at 1 mol/L but for water, which is pure.", "Against eight measured equilibria, ωB97M-V's net reactions are 28 kJ/mol (109%) too favourable for the four in which HF replaces a borate's OH, and 6 (47%) off on average for the rest.", {"for": ["HF"], "about": "Against the NBS tables (Wagman et al., J. Phys. Chem. Ref. Data 11, Suppl. 2, 1982), ωB97M-V in SMD hydrates a lone HF 14 kJ/mol (43%) too weakly, and a water 4 kJ/mol (16%) too strongly, which by itself makes the side with HF too high."}], "members": [{"member": "water", "ωB97M-V": 4.8, "PBE0-D3(BJ)": 5.0, "r²SCAN-D4": 4.0, "LC-ωPBE-D3(BJ)": 6.6, "CCSD(T)": 6.9, "ωB97M-V in C-PCM": 5.6}, {"member": "HF", "PBE0-D3(BJ)": -32.7, "r²SCAN-D4": -36.9, "LC-ωPBE-D3(BJ)": -32.0, "CCSD(T)": -32.4, "ωB97M-V in C-PCM": -31.3}, {"member": "H₃PO₄", "ωB97M-V": 5.0, "PBE0-D3(BJ)": 4.6, "r²SCAN-D4": 5.5, "LC-ωPBE-D3(BJ)": 4.6, "CCSD(T)": 5.8, "ωB97M-V in C-PCM": 3.8}, {"member": "H₂SO₄", "ωB97M-V": 9.0, "PBE0-D3(BJ)": 9.0, "r²SCAN-D4": 9.6, "LC-ωPBE-D3(BJ)": 9.0, "CCSD(T)": 10.5, "ωB97M-V in C-PCM": 10.7}, {"member": "HCl", "ωB97M-V": 8.1, "PBE0-D3(BJ)": 3.0, "r²SCAN-D4": 7.0, "LC-ωPBE-D3(BJ)": 8.3, "CCSD(T)": 10.5, "ωB97M-V in C-PCM": 14.5}, {"member": "NH₃", "ωB97M-V": 54.1, "PBE0-D3(BJ)": 52.2, "r²SCAN-D4": 56.3, "LC-ωPBE-D3(BJ)": 52.8, "CCSD(T)": 56.4, "ωB97M-V in C-PCM": 60.2}, {"member": "NH₂OH, by its O", "ωB97M-V": 18.1, "PBE0-D3(BJ)": 20.0, "r²SCAN-D4": 17.5, "LC-ωPBE-D3(BJ)": 21.3, "CCSD(T)": 19.3, "ωB97M-V in C-PCM": 21.9}, {"member": "H₂O₂, keeping its O–O bond", "ωB97M-V": 25.6, "PBE0-D3(BJ)": 27.2, "r²SCAN-D4": 23.1, "LC-ωPBE-D3(BJ)": 29.5, "CCSD(T)": 27.0, "ωB97M-V in C-PCM": 26.1}, {"member": "acetic acid", "ωB97M-V": 22.1, "PBE0-D3(BJ)": 24.2, "r²SCAN-D4": 23.2, "LC-ωPBE-D3(BJ)": 24.1, "CCSD(T)": 24.4, "ωB97M-V in C-PCM": 23.7}]}]}